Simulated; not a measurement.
{"property": "adsorption energy", "adsorbate": "Me2O", "adsorbate_name": "dimethyl ether", "adsorbate_formula": "C2H6O", "surface": "α-cristobalite SiO₂(101) with 4.9 single silanols per nm²", "series": ["Adsorption of Me2O on the metals, nitrides and oxides that meet in selective deposition, changing the surface"], "definition": "The energy of the slab with one adsorbate, less those of the relaxed clean slab and the free adsorbate, so that a negative one means binding. It has no zero-point, thermal or spin–orbit term.", "method": "Plane-wave PAW DFT, with a dipole correction and Gaussian smearing of 0.01 eV, extrapolated to none. r²SCAN+rVV10 relaxed the slabs at a cutoff of 570 eV with the Γ point. rev-vdW-DF2, RPBE-D3, HSE06-D3 and ωB97M-V are self-consistent single points on those structures, at 510 eV (570 for ωB97M-V). D3 is the dftd3 library's, with zero damping for RPBE and Becke–Johnson damping for HSE06. The free adsorbate is in a box, at Γ, relaxed from a conformer that the learned potential OrbMol chose. The DFT code's cutoffs are the middle of a smooth edge, and its single points have its search for lower electronic states. The slab's runs have no spin, and that with the adsorbate was tested for a magnetic state.", "slab": "The slab was cut from the bulk crystal, with two sheets of tetrahedra. Its lowest layers are held at the bulk's places, and their cut bonds are capped with H. Its top was annealed with the learned potential PET-MAD-S 1.6, and r²SCAN+rVV10 then chose among several forms. Its cell has 64 O, 32 Si and 16 H, and one adsorbate on one side, which is 0.61 per nm².", "search": "The learned potential PET-MAD with D3 proposed poses from 80 starts and 48 further moves. DFT took a few steps in 10 trials, and went on to relax 4. The search was for the whole molecule, and didn't look for its reactions, whose products may lie much lower. Starts were put in contact, so a barrier may lie between the gas and a structure here.", "known_errors": "Against 14 measured energies of small molecules on hydroxylated silica, r²SCAN+rVV10 failed our check. It missed them by 0.51 eV on average (95% of their mean), mostly binding too strongly, and changes between like cases by 0.30 eV (326%). The other methods' errors in the energies were 83% in rev-vdW-DF2, 78% in RPBE-D3, 101% in HSE06-D3 and 93% in ωB97M-V. All but one of those cases set a powder against the best site of a small patch of glass, which has deep hollows and strained Si. They leave out additions across a Si–O bond, by a rule made after the first results. On quartz, the one crystal, r²SCAN+rVV10's error was 5%. In 76 adsorptions of molecules on silicon and, less often, its oxide and nitride, mostly weak ones, the mean differences from our values corrected to CCSD(T) were 8% (0.05 eV) for r²SCAN+rVV10, 10% for rev-vdW-DF2, 12% for ωB97M-V, 15% for RPBE-D3 and 17% for HSE06-D3. In 70 random cases, two searches that were at least as thorough as this one differed by over 0.05 eV in five (by up to 1.2 eV, or about 50%), and in a sixth only one of them found a minimum with the molecule whole. So a lower structure is missed in a few per cent or more. In 25 cases, 1.3 to 2 times the area moved the energy by 0.02 eV on average (1%), and 0.19 at most. In 27 cases on nine crystalline faces, a slab half as thick again moved it by 0.01 eV on average (1%) and 0.08 at most, but on rutile TiO₂(110) the thickness moved it by up to 0.3 eV (12%).", "adsorption_energy_eV": {"r²SCAN+rVV10": -0.68, "rev-vdW-DF2": -0.62, "RPBE-D3": -0.56, "HSE06-D3": -0.63, "ωB97M-V": -0.66}, "agreement": "The 5 functionals agree on the sign. They span 0.12 eV, or 18% of r²SCAN+rVV10's value.", "log10_of_the_desorption_rate_per_s": {"about": "Only an estimate, which takes the binding energy for the barrier. Its prefactor of 1e16 per second is assumed, and could be off by two or three powers of ten. Each 0.1 eV of error in the energy is about another, and r²SCAN+rVV10 mostly binds too strongly, so the true rate is probably higher, and may lie outside the range. A reaction may come first.", "150 °C": {"r²SCAN+rVV10": 8, "range_over_the_functionals": [8, 9]}, "300 °C": {"r²SCAN+rVV10": 10, "range_over_the_functionals": [10, 11]}}, "in_r²SCAN+rVV10": {"geometry": {"about": "A bond here is a distance within 0.4 Å of the sum of two covalent radii, or 0.3 Å with H.", "binding": "No atom of it is within bonding distance of the surface. It accepts 2 hydrogen bonds.", "hydrogen_bonds_ang": [{"surface O–H···O": 1.68}, {"surface O–H···O": 2.05}], "height_of_its_lowest_O_over_the_outermost_O_ang": 1.25, "its_most_changed_bonds_free_and_adsorbed_ang": {"C–O": [[1.409, 1.429], [1.408, 1.425]]}, "largest_move_in_the_slab_but_for_H_ang": {"O": 0.23}, "shortest_distance_to_its_periodic_images_ang": 9.77}, "parts_of_the_energy_eV": {"straining_the_slab": 0.17, "straining_the_adsorbate": 0.02, "joining_the_two_in_those_shapes": -0.87}, "rVV10's_term_within_the_whole_eV": -0.18, "bader_charges_e": {"net_on_the_adsorbate's_atoms": 0.05, "at_its_closest_bonds_before_and_after": {"surface H (which had bonds to 1 O)": [0.62, 0.65], "adsorbate O (which had bonds to 2 C)": [-1.12, -1.14]}}, "dipole_of_the_free_adsorbate_debye": 1.21, "shift_of_the_vacuum_level_on_adsorption_eV": -0.45, "structure": {"about": "In Å, from the slab's nearest atom, with z along the outward normal.", "cell_ang": [[12.857, 0.0, 0.0], [-2.052, 12.692, 0.0], [0.0, 0.0, 29.0]], "adsorbate": ["C 2.35 -0.13 0.85", "O 1.18 -0.95 0.74", "C 0.91 -1.66 1.94", "H 2.22 0.60 1.65", "H 2.48 0.38 -0.10", "H 3.22 -0.76 1.05", "H 1.74 -2.35 2.15", "H 0.00 -2.23 1.78", "H 0.78 -0.97 2.78"], "nearest_atoms_of_the_slab": ["H 0.00 0.00 0.00", "H 0.56 -2.42 -0.55", "O 3.39 -2.77 -0.52", "O -0.61 0.61 -0.48", "O 2.22 -1.16 -2.26", "O -0.20 -2.97 -0.80", "O 1.07 2.23 -1.83", "Si 3.57 -2.00 -1.94", "O 4.80 -0.96 -1.86", "O 3.59 2.39 -2.51", "Si -0.21 1.24 -1.91", "H 3.41 -3.73 -0.53", "Si 2.13 3.00 -2.79", "O 0.07 0.10 -3.03", "Si 1.05 -1.13 -3.39"]}}, "orbital_levels_from_the_vacuum_eV": {"about": "A thin slab's edges differ from a thick crystal's, and may be those of either face. An empty level within 1.2 eV of the vacuum is left out.", "r²SCAN+rVV10": {"clean_slab_over_the_whole_zone": {"highest_filled": -8.31, "lowest_empty": -1.59}, "free_adsorbate": {"highest_filled": -6.16}, "with_the_adsorbate_on_the_mesh": {"highest_filled": -7.13, "shares_of_those_on_the_adsorbate": [0.91]}}, "HSE06": {"clean_slab_over_the_whole_zone": {"highest_filled": -9.17, "lowest_empty": -1.4}, "free_adsorbate": {"highest_filled": -7.07}, "with_the_adsorbate_on_the_mesh": {"highest_filled": -8.01, "shares_of_those_on_the_adsorbate": [0.92]}}}, "runs_below": "They are those on the slab with its adsorbate, and any that ran out of memory. The references' had like inputs, and are left out with their warnings. The first steps were stopped after six on purpose, which the DFT code can call a failure.", "run_times": ["search for poses with the learned potential PET-MAD-S 1.6.0 and D3 (121 atoms): 1,777 s on 16 vCPUs (AMD EPYC).", "r²SCAN+rVV10 first steps from several poses in the DFT code, 3 runs (121 atoms): 366 to 422 s each on 8 vCPUs (AMD EPYC, Intel Xeon).", "r²SCAN+rVV10 relaxation, 4 runs (121 atoms): 51 to 277 s each on 8 vCPUs (Intel Xeon).", "r²SCAN+rVV10 single point, 2 runs (121 atoms): 123 to 252 s each on 8 vCPUs (AMD EPYC).", "rev-vdW-DF2 and RPBE single points (121 atoms): 54 s on 8 vCPUs (AMD EPYC).", "HSE06 single point (121 atoms): 15 s on one H200.", "ωB97M-V single point (121 atoms): 19 s on one H200."]}